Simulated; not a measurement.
{"formula": "HfTi2GaC", "space_group": "P4/mmm", "property": "magnetic moments under pressure", "method": {"name": "r²SCAN, from cells of slightly less and more volume with the shape and atoms relaxed, at 0 K", "program": "dft", "known_error": "In our tests of r²SCAN on three strongly magnetic metals, the net moment's fall with pressure was within 12% of the measured one in two of them, but three times too small in YFe₂, and in 29 crystals whose d ln m/d ln V was 1 or more, another meta-GGA found no magnetic order in half, and typically differed by a factor of two in the rest."}, "notes": ["The values leave out spin–orbit coupling."], "caution": "Some of these results are doubtful; see the notes after them.", "structure": {"cell": {"a": 4.151, "c": 4.46}, "sites": [["Hf", "1a", 0, 0, 0], ["Ti", "2e", 0, 0.5, 0.5], ["Ga", "1c", 0.5, 0.5, 0], ["C", "1b", 0, 0, 0.5]], "relaxed_in": "r²SCAN", "starting_structure": "a calculated one from the Alexandria database"}, "values": {"log_moment_slope_with_log_volume": 5.04, "hydrostatic_bulk_modulus_GPa": 155}, "ground_state": {"method": "r²SCAN", "program": "dft", "energy_above_hull_meV_per_atom": 109, "magnetic_order": "ferromagnetic", "kind_of_order_is_decided_in_this_method": false}, "notes_on_the_results": {"notes": ["With 2% less and more volume (steps of 0.02 in ln V), and the shape and atoms relaxed, in the same magnetic order, the pressure changes by +3.21 and −2.98 GPa, which is a bulk modulus of 155 GPa. Each 1% of volume changes a by 0.31% and c by 0.37%.", "The integral of the spin density's size, which is 0.21 μB per atom, changes by −11.05% when squeezed and by +9.12% when stretched, so d ln m/d ln V is 5.04. The net moment changes by −0.098 and +0.080 μB per formula unit.", "Its elastic constants didn't settle whether the structure is mechanically stable, and these results are for it with its symmetry kept.", "The remaining notes are on the crystal's structure and ground state.", "The magnetic order is undecided, since the lowest states are too close to rank with confidence. DFT often gives a metal weak moments that the real one lacks, so this one's may not be real."]}, "run_times": {"this_property": ["r²SCAN relaxation in a fixed cell, 7 runs (5 atoms, 1,134 k-points, spin-polarised, 1 step): 7 to 19 s each on 16 vCPUs, summing to 78 s."]}}